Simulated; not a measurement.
{"formula": "Mn2SiF8", "space_group": "C2/m", "property": "band gap", "method": {"name": "HSE06, without phonons or spin–orbit coupling", "program": "dft", "known_error": "We have no test on such salts of divalent manganese, and in our tests on ten ionic halides without moments, to which it gave 4 to 6 eV, HSE06 was 1.1 to 2.6 eV narrower than the measured band gap."}, "notes": ["Whether the gap is direct is judged in the zone of the magnetic cell, which is twice as large as the crystal's primitive cell and folds its bands.", "Excitations within a partly filled d shell can absorb light far below this gap.", "The remaining notes are on the crystal's structure and ground state.", "r²SCAN+U can choose the wrong magnetic order, or give one to a crystal that really has none."], "caution": "The crystal's structure or ground state is in some doubt; see the notes after the results.", "structure": {"cell": {"a": 8.738, "b": 6.752, "c": 4.301, "beta": 107.3}, "sites": [["Mn", "4i", 0.3448, 0, 0.6579], ["Si", "2a", 0, 0, 0], ["F", "4i", 0.1212, 0, 0.768], ["F", "4i", 0.4058, 0, 0.2051], ["F", "8j", 0.1187, 0.1771, 0.2405]], "relaxed_in": "r²SCAN+U (U = 1.7 eV on Mn)", "starting_structure": "a calculated one from the Alexandria database"}, "values": {"band_gap_eV": 6.1, "gap_type": "indirect", "least_direct_gap_eV": 6.19, "sizes_of_the_largest_moments_within_atomic_spheres_μB": {"Mn": 4.26}}, "ground_state": {"method": "r²SCAN+U", "program": "dft", "energy_above_hull_meV_per_atom": 43, "band_gap_eV": 4.95, "magnetic_order": "antiferromagnetic"}, "notes_on_the_results": {"notes": ["The remaining notes are on the crystal's structure and ground state.", "The crystal's relaxation moved far from the starting structure."]}, "run_times": {"this_property": ["HSE06 single point with band energies (22 atoms, 3×3×3 k-mesh, bands at 5 k-points, spin-polarised): 40 s on 16 vCPUs (AMD EPYC)."]}}